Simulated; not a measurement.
{"formula": "RhTe2", "space_group": "P-3m1", "property": "optical response and colour of a metal", "method": {"name": "r²SCAN+rVV10", "program": "dft", "known_error": "In our tests on 21 metals, its reflectance near 633 nm missed the measured one by 4 percentage points in the median, but by 19 to 28 in copper, TiN and AuAl₂, and in an earlier test by 38 in VN."}, "notes": ["The spectrum is that of independent particles, without local fields or spin–orbit coupling. The free electrons' damping isn't calculated, but taken as 0.1 eV. The transitions between bands are smeared by 0.1 eV, and their lifetimes, which would smooth peaks and dips, are left out.", "A reflectance is a flat surface's at normal incidence, and the colour is that of its mirror reflection in daylight. They and ε are means over polarisations. The film is free-standing and has that mean ε, and the sunlight is AM1.5G. The sphere is far smaller than the wavelength, and a value for a range is a mean over photon energy.", "Local fields would change ε most for light polarised perpendicular to its layers.", "The lowest plasmon is taken as the first energy at which ε₁ rises through zero with an ε₂ under 2, or under 5 if that zero is sharp. The strongest peak of energy loss can lie far higher. Over 8 eV ε₁ often grazes zero, so the plasmon can be many eV wide, and another zero could have counted. Its energy hasn't been tested against measurement.", "The remaining notes are on the crystal's structure and ground state.", "A real form can lie above another if it is made at high pressure or temperature. DFT can also misrank two forms, as r²SCAN puts rutile above anatase, and hcp Co above bcc."], "values": {"unscreened_plasma_energy_of_free_electrons_eV": 5.32, "least_unscreened_plasma_energy_over_polarisations_eV": 4.31, "polarisation_of_plasmon_and_onset": "across c", "lowest_plasmon_eV": 19.3, "interband_onset_eV": null, "reflectance_percent": {"450 nm": 56, "550 nm": 55, "633 nm": 55, "650 nm": 55}, "permittivity_at_633_nm": {"ε1": -0.02, "ε2": 21}, "interband_ε2": {"0.5 eV": 29, "0.75 eV": 24, "1 eV": 21, "1.25 eV": 19, "1.5 eV": 17, "2 eV": 20, "3 eV": 12, "5 eV": 4.8}, "plasmonic_quality_−ε1/ε2_at_633_nm": 0.0, "colour_CIELAB": {"L*": 79, "a*": -1, "b*": -1, "C*": 1}, "sunlight_absorbed_by_an_opaque_piece_percent": 41, "daylight_through_a_10_nm_film_percent": 22, "width_of_hyperbolic_range_eV": 0.0, "absorption_of_a_small_sphere_in_water_um2_per_um3": {"400 to 700 nm": 15, "700 to 1350 nm": 6.3}, "mean_interband_ε2_from_800_to_2500_nm": 21}, "structure": {"cell": {"a": 3.922, "c": 5.405}, "sites": [["Rh", "1a", 0, 0, 0], ["Te", "2d", "1/3", "2/3", 0.254]], "relaxed_in": "r²SCAN+rVV10", "starting_structure": "a calculated one from the Materials Project"}, "ground_state": {"method": "r²SCAN+rVV10", "program": "dft", "energy_above_hull_meV_per_atom": 38, "magnetic_order": "none"}, "notes_on_the_results": {"notes": ["The free electrons' plasma energy is 5.32 eV (5.8 across c and 4.3 along c). The plasmon is given for light polarised across c, where the crystal conducts best. That polarisation's ε₁ first rises through zero at 5.40 eV, but with an ε₂ of 3.8 that is too damped to count as a plasmon. With such a loss a zero counts only if its width is under a fifth of its energy, and this one's width is 3.69 eV. The lowest zero that is sharp, or has little loss, is the plasmon at 19.30 eV.", "Up to 8 eV, the mean ε₂ of the transitions between bands has local peaks of 9.8 at 4.5 eV and 6.1 at 7.0 eV. For light polarised across c, the ε₂ of the transitions between bands is already over 1 at 0.3 eV, the lowest energy that is looked at, so no onset is given. A clear window, in which it stays under 1 just above the plasmon, is looked for only where the plasmon lies under 5 eV.", "At 633 nm, by axis, ε is −3.5 + 22i across c and 6.9 + 19i along c. Depending on the polarisation, it reflects 58% across c and 49% along c, a contrast of 10 points by the unrounded values.", "Between 0.5 and 5 eV, a small sphere of it in water absorbs with its most prominent peak at 4.94 eV, where its cross-section for each volume is 100 μm² per μm³ and ε is −1.9 + 3.7i for the polarisation that absorbs most. The sphere's plasmon needs ε₁ near −3.5 and a small ε₂.", "From 1.11 eV to 2.43 eV, ε₁ is negative for one polarisation and positive for another, and that is the widest of several such stretches. But to count as hyperbolic it has to be larger in size than ε₂ in both, and no such range is 0.05 eV wide. Within that stretch it comes nearest at 1.40 eV, where ε is −7.5 + 23i across c and 6.1 + 13i along c.", "The remaining notes are on the crystal's structure and ground state.", "The crystal lies 38 meV per atom above another structure of this formula, one built by analogy with a form of IrTe₂, in space group C2/m."]}, "run_times": {"this_property": ["r²SCAN+rVV10 single point with independent-particle optics (3 atoms, 972 k-points, 26 empty bands): 95 s on 4 vCPUs (AMD EPYC)."]}}